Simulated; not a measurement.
{"formula": "Y3SiTe2", "space_group": "Immm", "property": "electron–phonon coupling and superconductivity", "method": {"name": "Harmonic phonons and their coupling to the electrons by linear response in r²SCAN, without spin–orbit coupling, and then the isotropic Eliashberg equations, with an assumed μ* of 0.13, the conventional value (arXiv:cond-mat/9604124), which we take at the phonons' root mean square energy", "program": "dft", "known_error": "In our tests on 39 superconductors it gave 0.3 to 5.5 times the measured transition temperature, and typically 1.3 times, on 20 its λ was typically 1.5 times the value inferred from experiment, and a few metals that hardly superconduct, or don't, got transitions of up to 12 K."}, "notes": ["The mesh of phonons stands for a supercell 13 Å wide. The electrons' smearing of 0.4 eV, with which the phonons were calculated, can hide a weak charge-density wave. For the sums over the Fermi surface, the phonons and their coupling were interpolated onto a much denser mesh.", "A transition temperature of zero means that none was found down to 0.1 K."], "caution": "Some of these results are doubtful; see the notes after them.", "structure": {"cell": {"a": 4.247, "b": 6.022, "c": 13.027}, "sites": [["Y", "2a", 0, 0, 0], ["Y", "4i", 0, 0, 0.3546], ["Si", "2d", 0.5, 0, 0.5], ["Te", "4j", 0.5, 0, 0.1735]], "relaxed_in": "r²SCAN+rVV10", "starting_structure": "a calculated one, made by putting other elements into a structure from the Materials Project or the Crystallography Open Database and relaxing it with the learned potential PET-OMat"}, "values": {"electron_phonon_coupling_lambda": 0.24, "lambda_by_the_element_that_moves": {"Y": 0.12, "Si": 0.04, "Te": 0.07}, "three_lowest_branches_share_of_lambda_percent": 18, "most_strongly_coupled_share_of_the_zone_that_gives_half_of_lambda_percent": 40, "superconducting_temperature_K": 0.0, "superconducting_temperature_at_other_mu_star_K": {"0.10": 0, "0.16": 0}, "superconducting_temperature_anisotropic_K": 0.0, "sommerfeld_coefficient_with_phonon_enhancement_mJ_per_K2_per_mol_of_formula_units": 5.9, "states_of_both_spins_at_fermi_level_per_eV_per_atom": 0.34, "plasma_energy_eV": 3.6, "root_mean_square_fermi_speed_1e6_m_per_s": 0.64, "coupling_weighted_logarithmic_mean_phonon_energy_meV": 15, "coupling_weighted_root_mean_square_phonon_energy_meV": 19, "lambda_times_mean_square_phonon_energy_meV2": 83, "phonon_energy_below_which_half_of_lambda_lies_meV": 15, "highest_phonon_energy_meV": 40}, "ground_state": {"method": "r²SCAN+rVV10", "program": "dft", "energy_above_hull_meV_per_atom": 20, "magnetic_order": "none"}, "notes_on_the_results": {"notes": ["The values aren't for the structure given, but for the one to which it relaxes again in r²SCAN without dispersion forces, where its volume is 1.2% larger.", "With an eighth of the points on the mesh for the Fermi surface, λ comes out within 1%. The full mesh's density of states is within 3% of the converged one. The phonons' own mesh wasn't refined. The phonons were calculated directly at none of the wavevectors that would double the primitive cell, so an instability there could be missed.", "The remaining notes are on the crystal's structure and ground state.", "The crystal lies 20 meV per atom above another structure of this formula, one built by analogy with a form of Nd₃SiTe₂, in space group Fddd."]}, "run_times": {"this_property": ["r²SCAN single point, 2 runs (6 atoms): 7 s (72 k-points) and 8 s (540 k-points) on 4 vCPUs.", "r²SCAN relaxation (6 atoms, 240 k-points, 5 steps): 10 s on 4 vCPUs (Intel Xeon 6975P-C).", "r²SCAN DFPT electron–phonon coupling with its ground state, Boltzmann resistivity and Eliashberg equations (6 atoms, 243 k-points, 9-point q-mesh, 4,608-point fine k- and q-mesh): 22 min on 60 vCPUs (Intel Xeon).", "Together these used 22 vCPU-hours."]}}